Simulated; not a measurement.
{"what": "The passage of one Sn atom through monolayer 1H-MoS₂ with O in place of one S of the upper face.", "series": ["Metals through monolayer 1H-MoS₂ with O in place of one S of the upper face (the metal changes)", "Sn through openings in monolayer 1H-MoS₂ (the opening changes)", "Sn through sheets with O in place of one chalcogen of the upper face (the sheet changes)"], "method": "Plane-wave PAW DFT in our DFT code, with a smooth cutoff about 540 eV, Gaussian smearing of 0.01 eV, a dipole correction and a search for lower electronic states at each minimum and top. Structures, and every value that names no other method, are from r²SCAN+rVV10 on Γ alone, at its own lattice constant. The values of HSE06+rVV10, rev-vdW-DF2, RPBE are single points at those structures, and not their own minima or saddles. HSE06's rVV10 has our DFT code's own fitted damping. RPBE has no dispersion. Each value under energies includes the change that r²SCAN+rVV10 gave on a Γ-centred 3×3 k-mesh. The periodic cell is neutral, with one guest, and the sheet free-standing, with no substrate, metal film or field. Energies are static, with no zero-point or thermal terms, and with collinear spin and no spin–orbit coupling.", "search": "The learned potential PET-MAD-S 1.6 proposed the structures: it dropped the atom on up to ten spots of each face (or of one, where they're alike) and put it at 16 random places in the sheet, all within 2.4 Å of the defect's middle, and relaxed 14 ways through, of which 3 had their minima relaxed in DFT. The minima and tops given here were then relaxed in r²SCAN+rVV10, with every atom free and the cell fixed, the tops by a climbing elastic band. The atom was also dropped into the widest channel in r²SCAN+rVV10 itself. The path is the lowest over all those hops, which may be joined through copies by symmetry. Hops that looked far lower than the highest weren't climbed. No path was tried on which the atom stays behind in place of one of the sheet's, so a lower route may exist.", "lab_check": "The barriers are unchecked, as we found no measured one for a metal's passage through a known opening. Against related measurements, mostly on supported sheets or bulk crystals, r²SCAN+rVV10 missed two of our marks. Taking a top under the free atom's energy plus 0.3 eV as passable, it gave 4 of 5 reported outcomes (3 of them inferred with DFT's help), but not the only one that was blocked, Au at bilayer silica. For K on graphene it gave a binding 46% (0.46 eV) stronger, and a height just over 7% lower, than those on graphite, against marks of 25% and 7%. It met our marks on 6 bond lengths in graphene's holes (1.2% off on average; 4 are EXAFS fits of N-doped carbon powders) and on adatoms' sites and magnetism (5 of 6 right, but not Co's site).", "known_errors": "The search can miss a lower path or minimum. A second one, with other random starts and twice the effort, moved 5 of 58 random cases' barriers by over 0.1 eV: one down by 0.4 eV (53%), and four up by 8 to 14%. Another learned potential led DFT to a barrier over 0.1 eV lower in 2 of 27 (by 4 to 5%), and to such a deeper minimum in 1 of 28 (by 7% of its binding). Cells about twice as large moved 10 barriers by 0.05 eV on average (1.5% of their mean, but 45% of the smallest), and their binding energies by up to 7%, though the cases that depend most on the k-mesh weren't among them. In 4 cases VASP, on the same structures, differed by up to 0.02 eV in the barrier (at most 8%) and up to 0.13 eV in the binding energy (29% of that one).", "definitions": "A minimum counts if the guest has pulled none of the sheet's atoms from its place and lies within 3.2 Å of the defect's axis, or else only where no other was found. A landing is the lowest such one that an atom dropped from that side relaxed into, which can lie within the sheet, or at which the proposed paths stopped at over 2.1 Å from the middle on that side, if the way from there has the same top. A barrier is the path's top over that landing, so it leaves out the energy to get away again afterwards. The binding energy is the free atom's and the empty sheet's, less that of the deepest minimum that counts, which needn't lie on the path. A height is over the sheet's middle plane, as that lies about the atom. The solid metal is β-Sn.", "empty_sheet": {"cell": "Mo27S53O1", "unstrained_lattice_constant_A": 3.172, "faces_are_alike": false, "widest_straight_channel_radius_to_the_nuclei_A": 1.78, "cell_moment_muB": {"r²SCAN+rVV10": 0.0, "HSE06+rVV10": 0.0, "rev-vdW-DF2": 0.0, "RPBE": 0.0}, "highest_filled_and_lowest_empty_level_from_the_upper_vacuum_eV": {"r²SCAN+rVV10": [-6.13, -4.46], "HSE06+rVV10": [-6.46, -4.34]}, "about": "This is the lowest form that was found from starts near the plain cut. One whose atoms have hopped to other sites could be lower.", "largest_move_as_the_opening_relaxed_A": 0.18}, "free_atom_moment_muB": {"r²SCAN+rVV10": 2.0, "HSE06+rVV10": 2.0, "rev-vdW-DF2": 2.0, "RPBE": 2.0}, "outcome": "In r²SCAN+rVV10 the cell's moment is 2 μB at the upper landing and 0 at the top, so the barrier assumes that the spin changes freely on the way.", "energies": {"barrier_from_above_eV": {"r²SCAN+rVV10": 5.94, "HSE06+rVV10": 5.3, "rev-vdW-DF2": 5.94, "RPBE": 5.97}, "barrier_from_below_eV": {"r²SCAN+rVV10": 5.74, "HSE06+rVV10": 5.11, "rev-vdW-DF2": 5.72, "RPBE": 6.0}, "binding_energy_eV": {"r²SCAN+rVV10": 1.37, "HSE06+rVV10": 1.32, "rev-vdW-DF2": 1.41, "RPBE": 0.62}, "top_over_the_free_atom_eV": {"r²SCAN+rVV10": 4.57, "HSE06+rVV10": 3.98, "rev-vdW-DF2": 4.53, "RPBE": 5.35}, "deepest_minimum_over_the_solid_metal_eV": {"r²SCAN+rVV10": 2.02}, "top_over_the_solid_metal_eV": {"r²SCAN+rVV10": 7.96}, "deepest_minimum_over_an_adatom_on_the_perfect_sheet_eV": {"r²SCAN+rVV10": -0.18, "HSE06+rVV10": -0.17, "rev-vdW-DF2": -0.2, "RPBE": 0.02}, "top_over_an_adatom_on_the_perfect_sheet_eV": {"r²SCAN+rVV10": 5.75, "HSE06+rVV10": 5.13, "rev-vdW-DF2": 5.74, "RPBE": 5.99}}, "agreement": {"barrier_from_above": "The 4 functionals span 0.67 eV (11% of r²SCAN+rVV10's value), and agree on the sign.", "binding_energy": "The 4 functionals span 0.79 eV (58% of r²SCAN+rVV10's value), and agree on the sign.", "top_over_the_free_atom": "The 4 functionals span 1.37 eV (30% of r²SCAN+rVV10's value), and agree on the sign."}, "rates": {"about": "log₁₀ of the passages a second of an atom at the upper landing, by Arrhenius's law with an assumed, and not calculated, attempt frequency of 10¹³ per second. It leaves out getting away on the far side, and the atom's leaving by easier ways.", "at_100_C": {"r²SCAN+rVV10": -67.2, "HSE06+rVV10": -58.6, "rev-vdW-DF2": -67.2, "RPBE": -67.6, "spread_in_decades": 9.0}, "at_400_C": {"r²SCAN+rVV10": -31.5, "HSE06+rVV10": -26.7, "rev-vdW-DF2": -31.5, "RPBE": -31.7, "spread_in_decades": 5.0}}, "landing_from_above": {"height_A": 3.3, "nearest_neighbours_A": {"O": [2.19]}, "guest_hirshfeld_moment_muB": 1.04, "guest_bader_charge_e": 0.59, "largest_move_of_a_sheet_atom_A": 0.05, "cell_moment_muB": {"r²SCAN+rVV10": 2.0, "HSE06+rVV10": 2.0, "rev-vdW-DF2": 2.0, "RPBE": 2.0}, "highest_filled_and_lowest_empty_level_from_the_upper_vacuum_eV": {"r²SCAN+rVV10": [-4.49, -4.32], "HSE06+rVV10": [-4.58, -4.21]}}, "landing_from_below": {"height_A": -4.15, "nearest_neighbours_A": {"S": [2.5]}, "guest_hirshfeld_moment_muB": 1.28, "guest_bader_charge_e": 0.38, "largest_move_of_a_sheet_atom_A": 0.03, "cell_moment_muB": {"r²SCAN+rVV10": 2.0, "HSE06+rVV10": 2.0, "rev-vdW-DF2": 2.0, "RPBE": 2.0}, "highest_filled_and_lowest_empty_level_from_the_upper_vacuum_eV": {"r²SCAN+rVV10": [-5.08, -4.47], "HSE06+rVV10": [-5.24, -4.35]}}, "top_of_the_path": {"height_A": -1.16, "nearest_neighbours_A": {"S": [2.25], "Mo": [2.52, 2.85, 3.09]}, "guest_hirshfeld_moment_muB": 0.0, "guest_bader_charge_e": 1.07, "sheet_bonds_opened": ["Mo–O from 2.06 to 3.41 Å", "Mo–S from 2.41 to 4.77 Å", "Mo–S from 2.41 to 3.33 Å"], "sheet_bonds_made": ["Mo–S from 4.07 to 2.75 Å", "Mo–S from 4.02 to 2.51 Å"], "largest_move_of_a_sheet_atom_A": 1.44, "cell_moment_muB": {"r²SCAN+rVV10": 0.0, "HSE06+rVV10": 0.0, "rev-vdW-DF2": 0.0, "RPBE": 0.0}, "highest_filled_and_lowest_empty_level_from_the_upper_vacuum_eV": {"r²SCAN+rVV10": [-5.63, -4.82], "HSE06+rVV10": [-5.94, -4.76]}, "energy_of_bending_the_sheet_alone_eV": 8.67}, "path": {"about": "From above to below, in r²SCAN+rVV10, without the finer mesh. Energies count from the landing from above, and the images' include the smearing's entropy.", "steps": [{"minimum_eV": 0.0, "height_A": 3.3, "nearest_neighbours_A": {"O": [2.19]}}, {"hop": "climbed", "top_eV": 5.82, "images_height_A": [3.3, 3.05, 2.64, 2.38, 2.04, 1.2, 0.52, 0.25, -0.1], "images_eV": [0.0, 0.14, 0.18, 1.93, 4.42, 5.82, 5.49, 5.36, 5.3], "images_cell_moment_muB": [2.0, 2.0, 0.0, 0.0, 2.0, 0.0, 0.0, 0.0, 0.0]}, {"minimum_eV": 5.3, "height_A": -0.1, "nearest_neighbours_A": {"O": [2.0], "S": [2.35], "Mo": [2.43, 2.72, 2.72]}}, {"hop": "climbed", "top_eV": 5.88, "images_height_A": [-0.1, -1.16, -2.85, -3.69, -4.62, -2.61, -4.36, -3.67, -4.07], "images_eV": [5.3, 5.88, 2.05, 0.8, 1.68, 1.53, 1.72, 1.5, 0.18], "images_cell_moment_muB": [0.0, 0.0, 0.0, 0.0, 0.0, 0.0, 0.0, 2.0, 2.0], "its_dips_relaxed": [{"minimum_eV": 0.17, "height_A": -4.15, "nearest_neighbours_A": {"S": [2.5]}}, {"minimum_eV": 0.9, "height_A": -2.24, "nearest_neighbours_A": {"S": [2.21], "Mo": [2.86, 2.87, 2.87]}}]}, {"minimum_eV": 0.18, "height_A": -4.07, "nearest_neighbours_A": {"S": [2.52]}}, {"hop": "not climbed, as it looked far lower than the highest"}, {"minimum_eV": 0.17, "height_A": -4.15, "nearest_neighbours_A": {"S": [2.5]}}], "crosses_this_far_from_the_axis_A": 1.0, "higher_paths_tops_eV": [5.99, 6.11]}, "structures": {"about": "Cartesian positions in Å, from r²SCAN+rVV10, of the guest and of 24 of the sheet's atoms about its way.", "cell": [[14.276, 8.242, 0.0], [-14.276, 8.242, 0.0], [0.0, 0.0, 17.0]], "empty": ["Mo 3.16 -1.82 -0.02", "Mo 1.52 0.88 -0.08", "S 3.10 0.01 1.53", "S 3.17 0.01 -1.58", "Mo 4.74 0.92 0.00", "Mo -1.52 0.88 -0.08", "O 0.00 0.00 1.00", "S 0.00 0.00 -1.73", "S -1.55 2.68 1.53", "S -1.60 2.74 -1.58", "Mo 0.00 3.64 -0.02", "S 1.55 2.68 1.53", "S 1.60 2.74 -1.58", "Mo 3.17 3.65 0.00", "S 4.75 2.74 1.57", "Mo -3.16 -1.82 -0.02", "S -1.54 -2.68 1.53", "S -1.57 -2.75 -1.58", "Mo 1.57 -4.56 0.00", "Mo 0.00 -1.75 -0.08", "S 1.54 -2.68 1.53", "S 1.57 -2.75 -1.58", "S -3.10 0.01 1.53", "S -3.17 0.01 -1.58"], "landing_from_above": ["Sn 0.01 0.00 3.23", "Mo 3.15 -1.82 -0.02", "Mo 1.55 0.90 -0.09", "S 3.09 0.01 1.53", "S 3.18 0.01 -1.60", "Mo 4.74 0.92 0.00", "Mo -1.55 0.90 -0.09", "O 0.00 0.00 1.04", "S 0.00 0.00 -1.71", "S -1.55 2.67 1.54", "S -1.60 2.75 -1.60", "Mo 0.00 3.63 -0.02", "S 1.55 2.67 1.54", "S 1.60 2.75 -1.60", "Mo 3.16 3.65 0.00", "S 4.75 2.74 1.57", "Mo -3.15 -1.82 -0.02", "S -1.54 -2.68 1.54", "S -1.58 -2.76 -1.60", "Mo 1.58 -4.56 0.00", "Mo 0.00 -1.79 -0.09", "S 1.54 -2.68 1.54", "S 1.58 -2.76 -1.60", "S -3.09 0.01 1.54", "S -3.18 0.01 -1.60"], "landing_from_below": ["Sn 0.01 0.00 -4.23", "Mo 3.15 -1.82 -0.02", "Mo 1.54 0.89 -0.06", "S 3.11 0.00 1.54", "S 3.17 0.02 -1.58", "Mo 4.74 0.92 0.00", "Mo -1.54 0.89 -0.06", "O 0.00 0.00 0.98", "S 0.00 0.00 -1.73", "S -1.56 2.69 1.54", "S -1.60 2.74 -1.58", "Mo 0.00 3.64 -0.02", "S 1.56 2.69 1.54", "S 1.60 2.74 -1.58", "Mo 3.17 3.65 0.00", "S 4.75 2.74 1.56", "Mo -3.15 -1.82 -0.02", "S -1.55 -2.69 1.54", "S -1.57 -2.75 -1.58", "Mo 1.58 -4.57 0.00", "Mo 0.00 -1.78 -0.06", "S 1.55 -2.69 1.54", "S 1.57 -2.75 -1.58", "S -3.11 0.00 1.54", "S -3.17 0.02 -1.58"], "top_of_the_path": ["Sn 0.98 0.40 -1.53", "Mo 3.21 -1.92 -0.18", "Mo 2.74 1.62 -0.21", "S 3.21 -0.08 1.38", "S 3.63 -0.16 -1.80", "Mo 5.06 0.70 -0.01", "Mo -1.71 0.85 -0.09", "O -0.13 -0.10 0.39", "S -0.52 -0.76 -2.74", "S -1.55 2.62 1.52", "S -1.61 2.73 -1.58", "Mo -0.06 3.75 -0.01", "S 1.58 2.83 1.49", "S 1.63 3.23 -1.66", "Mo 3.13 4.07 0.06", "S 4.63 2.67 1.50", "Mo -3.24 -1.85 -0.06", "S -1.55 -2.67 1.42", "S -1.84 -2.98 -1.69", "Mo 1.55 -4.57 -0.06", "Mo -0.15 -1.97 -0.42", "S 1.48 -2.61 1.30", "S 1.63 -2.91 -1.75", "S -3.17 -0.03 1.54", "S -3.33 0.01 -1.59"]}, "run_times": ["relaxation with r²SCAN+rVV10 in our DFT code (3 atoms): 6 s on 8 vCPUs (AMD EPYC).", "starting structures, relaxed by the learned potential PET-MAD-S 1.6 (81 atoms): 47 s on 4 vCPUs (AMD EPYC).", "r²SCAN+rVV10 relaxations in our DFT code, with searches for lower electronic states, 16 runs (81 to 82 atoms): 110 to 684 s each on 16 vCPUs (AMD EPYC).", "a search for resting places and paths, by the learned potential PET-MAD-S 1.6 (82 atoms): 1,000 s on 8 vCPUs (Intel Xeon).", "r²SCAN+rVV10 climbing elastic band in our DFT code, with a search for lower electronic states at its top, 5 runs (82 atoms): 1,576 to 3,381 s each on 16 vCPUs (AMD EPYC).", "single points in our DFT code, with searches for lower electronic states, by r²SCAN+rVV10, rev-vdW-DF2, RPBE, 5 runs (1 to 82 atoms): 248 to 711 s each on 16 vCPUs (AMD EPYC).", "HSE06+rVV10 single point in our DFT code, started from r²SCAN+rVV10's, with searches for lower electronic states, 5 runs (1 to 82 atoms): 32 to 72 s each on one H200.", "single points in our DFT code, with searches for lower electronic states, by r²SCAN+rVV10 (81 atoms): 356 s on 16 vCPUs (AMD EPYC).", "r²SCAN+rVV10 relaxation of the solid metal in our DFT code (2 atoms): 47 s on 8 vCPUs (AMD EPYC)."]}